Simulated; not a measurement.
{"formula": "SrRh4As2", "space_group": "P4_2/mnm", "property": "orbital make-up of the electronic states", "method": {"name": "r²SCAN, with Löwdin's projections of the states", "program": "our DFT code", "known_error": "In our tests on 61 crystals, our DFT code and VASP agreed within 0.05 eV on a centre and 1 point on a share nine times in ten, but another choice of orbitals often changes a share by 10 to 60% of itself, and typically moves a centre by 0.1 eV, or by 0.3 for an early metal's d and 0.7 for a metal's p."}, "notes": ["Our DFT code projects the states on free atoms' orbitals, made orthogonal by Löwdin's method, and our own script averages over energy, so counts and shares are approximate.", "A shell's centre is the mean energy of the middle 80% of its filled states, over all its element's atoms, and its marks are the means around their 10% and 90% points. Its count includes its share of the bonds, so a formally empty shell has one too.", "Energies are from the Fermi level, and states are counted down to −12 eV, or −17 for As 4s and As 4p. A shell may have gaps between its marks, so its centre is a mean and needn't be a level. Weight in a distant band can pull a mark far out, and the centre too.", "Densities of states are of both spins, and are converged to about 5%, except beside narrow peaks and in dips. Those at the Fermi level are averaged over about 0.1 eV, so beside a steep edge they take in its tail.", "The rest of the states lies in shells that aren't named, such as most elements' outer s, or in no orbital, as between the atoms. Most metals' empty p shells aren't projected on, so their neighbours' counts and shares take in part of that weight.", "The empty d shell of Sr is projected on for the shares, and not for the counts.", "The d shell of Sr is wide enough to take in part of the neighbours' states, so its weight at the Fermi level can be too high."], "structure": {"cell": {"a": 7.83, "c": 3.824}, "sites": [["Sr", "2a", 0, 0, 0], ["Rh", "8i", 0.1615, 0.5767, 0], ["As", "4f", 0.2711, 0.2711, 0]], "relaxed_in": "r²SCAN", "starting_structure": "a calculated one from the Alexandria database"}, "values": {"filled_shells": {"Rh 4d": {"electrons_per_atom": 8.3, "centre_eV": -2.63, "lower_mark_eV": -5.1, "upper_mark_eV": -0.7}, "As 4s": {"electrons_per_atom": 1.6, "centre_eV": -12.2, "lower_mark_eV": -12.6, "upper_mark_eV": -8.1}, "As 4p": {"electrons_per_atom": 3.6, "centre_eV": -4.55, "lower_mark_eV": -6.2, "upper_mark_eV": -1.6}}, "states_at_the_fermi_level_per_eV_per_atom": 0.56, "mean_states_per_eV_per_atom_in_ranges_from_the_fermi_level": {"−1.5 to 0 eV": 0.93, "−0.3 to 0 eV": 0.64, "0 to 0.3 eV": 0.71, "0 to 1.5 eV": 0.58}, "shares_at_the_fermi_level_percent": {"Rh 4d": 76, "As 4p": 11, "Sr 4d": 5, "As 4s": 2, "the rest": 5}, "states_at_the_fermi_level_per_eV_per_atom_of_its_element": {"Sr 4d": 0.2, "Rh 4d": 0.75, "As 4s": 0.043, "As 4p": 0.22}}, "ground_state": {"method": "r²SCAN", "program": "our DFT code", "energy_above_hull_meV_per_atom": 18, "magnetic_order": "none"}, "notes_on_the_results": {"notes": ["Within 1.5 eV of the Fermi level the density of states, per eV and atom and averaged over about 0.1 eV, is highest (1.24) at −1.10 eV. Within 1.5 eV of the Fermi level it is lowest (0.43) at +0.95 eV."]}, "run_times": {"this_property": ["Our DFT code, r²SCAN single point with density of states, 2 runs (14 atoms, 225 k-points, 1,377-point k-mesh for the density of states): 22 to 28 s each on 16 vCPUs (AMD EPYC).", "Of these, the runs added for the analysis of the shells (methods run: r²SCAN) used 7.5 vCPU-minutes.", "Of these, the runs added for the analysis of the Fermi level (methods run: r²SCAN) used 5.9 vCPU-minutes.", "A calculation may also rest on runs that weren't added for it."]}}